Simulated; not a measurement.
{"formula": "Pt6AuSn", "space_group": "P4/mmm", "property": "Bader charges", "method": {"name": "r²SCAN, with Bader's analysis of the density", "program": "our DFT code", "known_error": "In our tests on over 100 crystals, our DFT code's and VASP's mean charges of an element differed by 0.01 e in the median, and by about 0.3 e at most, in perchlorates, where our DFT code's match a calculation with all the electrons."}, "notes": ["Sites are numbered by element in the order of the structure's list, and are given only where an element's atoms differ by 0.05 e or more.", "A Bader charge is not an oxidation state: in a salt it's usually smaller, and in an alloy it also counts how the atoms share the space.", "Our own script averages the atoms' charges, and gives any maximum of the density on a bond between two like atoms of a non-metal or metalloid to those atoms.", "Electrons between the atoms, as in an electride, count as an atom's unless the density has a maximum there.", "The values leave out spin–orbit coupling."], "values": {"mean_charges_e": {"Pt": -0.22, "Au": 0.03, "Sn": 1.31}, "charges_of_unlike_sites_e": {"Pt1": -0.05, "Pt2": -0.37, "Pt3": -0.23}, "mean_basin_volumes_Å3": {"Pt": 16.6, "Au": 15.9, "Sn": 13.0}}, "structure": {"cell": {"a": 4.002, "c": 8.007}, "sites": [["Pt", "1a", 0, 0, 0], ["Pt", "1b", 0, 0, 0.5], ["Pt", "4i", 0, 0.5, 0.2524], ["Au", "1c", 0.5, 0.5, 0], ["Sn", "1d", 0.5, 0.5, 0.5]], "relaxed_in": "r²SCAN", "starting_structure": "a calculated one from the Alexandria database"}, "ground_state": {"method": "r²SCAN", "program": "our DFT code", "energy_above_hull_meV_per_atom": 50, "magnetic_order": "none"}, "run_times": {"this_property": ["Our DFT code, r²SCAN single point with Bader charges (8 atoms, 648 k-points): 21 s on 4 vCPUs (AMD EPYC)."]}}